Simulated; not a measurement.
{"step": "Rh(cyclo[CH2CH2CHCHCH2CHCHCH])* → Rh* + cyclo[CH2CH2CHCHCH2CHCHCH]*", "face": "Rh(211)", "about": "Part of a network of reactions for the thermal atomic layer deposition of Rh on itself. The slab was cut from the crystal at rev-vdW-DF2's lattice (a = 3.811 Å), and is 8.4 Å thick, with its lowest 50% of atoms held. It has (111) terraces three atoms wide, between (100) steps. In rev-vdW-DF2's tests of this slab with Cl, CO and an adatom, a finer k-mesh than the energies' moved an energy of adsorption by up to 0.02 eV (1.3%), a wider cell (where the site was the same) by 0.006 eV (0.4%), and more held layers by 0.03 eV (1.7%), where the percentages are of those energies' mean size. The clean slab has no moment in rev-vdW-DF2, but r²SCAN+rVV10 has a magnetic state that is 2 meV an atom lower, which isn't used.", "method": "Plane-wave PAW DFT in our DFT code. rev-vdW-DF2 made the structures and vibrations, from starts that learned potentials proposed, and r²SCAN+rVV10, optB88-vdW and RPBE are single points on those structures. optB88-vdW is close kin to rev-vdW-DF2, so their agreement shows little, and RPBE has no dispersion, so it binds large fragments too weakly. A star marks what is adsorbed. Each fragment is alone in its cell on a clean face, where a film that grows is crowded and rough. Energies are electronic, with no zero-point energy unless they say so. The slab is Rh72, with its lowest 36 atoms held, in a cell of 1.07 nm² by 25 Å, with a dipole correction. Its k-mesh is 2×2 shifted for structures and 3×3 for energies, which are extrapolated from a Gaussian smearing of 0.2 eV. Each energy had a search for lower electronic states. rev-vdW-DF2's also tested for a magnet, and the other methods have spin only where it found one. Wavenumbers are with the slab held still, so by the reduced mass the stretch of a bond to one of its atoms is too low, by up to about half where that atom is much the lighter. Reactants and products are each at their lowest found, and apart, from runs that aren't among those timed here. Atoms count as bonded within 1.22 times the sum of their covalent radii plus 0.1 Å, and hollows of different stacking aren't told apart.", "search": "The learned potential PET-MAD began 32 scans, and refined the lowest. Another learned potential climbed from 32 copies of the lowest tops. DFT tried 3 of the lowest paths, and a lower one may exist. Moves between sites and conformers are taken to be faster than the step. One calculator jumped between all these structures, which is the likely cause of any warning on its trajectory's energy.", "known_errors": ["Against 15 barriers of small molecules on Ru, Rh, Ir and NiAl, derived from measurements (three are those of functionals that match molecular beams, one of them RPBE), the mean absolute error was 0.41 eV (46% of the mean size) in rev-vdW-DF2, 0.50 (55%) in r²SCAN+rVV10, 0.35 (39%) in optB88-vdW and 0.16 (18%) in RPBE. On average rev-vdW-DF2 put the 7 from the gas 0.56 eV (77%) too low, the 5 splittings on the surface 0.29 eV (31%) too low and the 3 recombinations 0.28 eV (22%) too high. In rev-vdW-DF2, 29 differences between them of over 0.2 eV (0.87 on average) were 58% off, and 86% had the right sign. So rev-vdW-DF2 missed our pass mark (0.2 eV and 25%, with differences under 50% off and 85% right in sign). RPBE met it. Trends between faces are barely tested. No measured case had a halogen, a precursor or a large ligand, or was on Mo or a silicide.", "In all 26 whole reactions that were checked against tabulated enthalpies (of metal halides, carbonyls and RuO₄), all four methods put the way from the gaseous precursor to the film too far uphill, by a mean 1.6 to 1.9 eV a molecule (47% to 57% of the mean size). Their spread doesn't show this error, and how it's shared among the steps is unknown.", "A random 162 steps were searched again on PET-MAD alone, about three times as hard and from another seed. In rev-vdW-DF2 its top was over 0.1 eV lower (about 14% of a typical barrier) in 24, and that much higher in 11. Only 10 of the lower ones were converged saddles that lead to the products, and those were at most 0.5 eV lower.", "As a test of the program alone, VASP made r²SCAN+rVV10 single points on the same structures for 1099 steps of smaller fragments without spin. Its barriers differed from our DFT code's by a mean 0.004 eV (0.6% of their mean size), and by at most 0.03."], "outcome": "The top is a saddle that was converged on DFT's forces, with a negative curvature along its mode. DFT relaxations from its two sides gave the structures before and after it. Those could stop at 0.05 eV/Å, so either may be a shelf and no true minimum. It's the highest point of a path of several stages, not all of which DFT followed.", "top_above_the_reactants_eV": {"r²SCAN+rVV10": 0.94, "optB88-vdW": 0.77, "RPBE": 0.84}, "reaction_energy_eV": {"rev-vdW-DF2": 0.02, "r²SCAN+rVV10": -0.01, "optB88-vdW": -0.06, "RPBE": 0.14, "range": "0.20 eV, of values near zero (0.08 eV without RPBE)", "signs": "differ, but only by RPBE's"}, "rates": {"about": "By transition-state theory, at kT/h over the highest in free energy of the top and the two sides, with no tunnelling, diffusion or count of equivalent paths. Where two fragments meet, a constant is per site, and is to be multiplied by both coverages. The adsorbate's atoms vibrate harmonically on a rigid slab, with imaginary modes and those under 50 cm⁻¹ raised to that, which understates the entropy of what is loosely bound.", "°C": [200, 300, 400], "forward": {"rev-vdW-DF2_zero_point_change_to_the_top_eV": 0.0, "rev-vdW-DF2_prefactor_over_the_top_at_300_°C_per_s": "1.1e+13", "log10_rate_constant_per_s": {"rev-vdW-DF2": [3.2, 5.0, 6.2], "r²SCAN+rVV10": [3.0, 4.8, 6.0], "optB88-vdW": [4.8, 6.3, 7.3], "RPBE": [4.1, 5.7, 6.8], "range": [1.8, 1.5, 1.3], "range_without_RPBE": [1.8, 1.5, 1.3]}}, "backward": {"rev-vdW-DF2_zero_point_change_to_the_top_eV": -0.02, "rev-vdW-DF2_prefactor_over_the_top_at_300_°C_per_s": "7.4e+12", "log10_rate_constant_per_s": {"rev-vdW-DF2": [3.5, 5.2, 6.3], "r²SCAN+rVV10": [3.0, 4.7, 5.9], "optB88-vdW": [4.2, 5.7, 6.8], "RPBE": [5.6, 6.9, 7.8], "range": [2.6, 2.2, 1.9], "range_without_RPBE": [1.2, 1.0, 0.9]}}}, "in_rev-vdW-DF2": {"apart": {"Rh(cyclo[CH2CH2CHCHCH2CHCHCH])*": "Rh to 5 Rh; C to 1 Rh (×3); H to 1 Rh", "Rh*": "Rh to 5 Rh", "cyclo[CH2CH2CHCHCH2CHCHCH]*": "C to 2 Rh; C to 1 Rh (×4)"}, "along_the_path": {"before": {"eV_against_the_top_on_the_structures_mesh": -0.11, "parting_Rh1–C11_Å": 2.28, "bonded": "Rh to 5 Rh; C to 1 Rh (×3)"}, "top": {"eV_against_the_top_on_the_structures_mesh": 0.0, "parting_Rh1–C11_Å": 2.87, "bonded": "Rh to 5 Rh; C to 1 Rh (×3)"}, "after": {"eV_against_the_top_on_the_structures_mesh": -0.05, "parting_Rh1–C11_Å": 3.48, "bonded": "Rh to 5 Rh; C to 1 Rh (×3)"}}, "at_the_top": {"bonds_to_the_slab_Å": {"Rh1–Rh(s)": [2.52, 2.56, 2.6, 2.63, 2.67], "C2–Rh(s)": [2.26], "C4–Rh(s)": [2.15], "C19–Rh(s)": [2.13]}, "own_bonds_Å": {"C2–C4": 1.43, "C4–C6": 1.52, "C6–C9": 1.51, "C9–C11": 1.34, "C11–C13": 1.5, "Rh1–H15": 1.96, "C13–H15": 1.14, "C13–C16": 1.53, "C2–C19": 1.46, "C16–C19": 1.53}, "bader_charge_e": -0.1, "bader_charges_e": {"Rh1": 0.03, "C2": -0.1, "C4": -0.09, "C6": 0.06, "C9": -0.04, "C11": -0.07, "C13": 0.02, "C16": 0.06, "C19": -0.09}, "work_function_eV": {"clean": 5.15, "with_it": 4.19}, "d_band_centre_of_the_bonded_atoms_when_clean_eV": -1.73, "largest_move_of_a_slab_atom_Å": 0.14, "wavenumbers_cm-1": "46i 59 71 109 115 135 158 177 223 249 270 286 336 370 460 516 538 632 672 712 757 769 810 829 851 871 930 941 964 996 1018 1024 1117 1126 1173 1205 1213 1244 1283 1288 1319 1328 1359 1377 1410 1427 1437 1465 1626 2474 2885 2897 2924 2947 2956 2960 2964 2972 2994 3000", "structure_Å": "Rh1 0.00 0.00 0.73; C2 0.55 -4.33 1.99; H3 0.00 -5.27 1.84; C4 1.94 -4.48 2.25; H5 2.25 -5.52 2.44; C6 2.82 -3.45 2.93; H7 3.84 -3.87 2.97; H8 2.49 -3.34 3.98; C9 2.92 -2.10 2.27; H10 3.82 -1.95 1.65; C11 2.10 -1.04 2.39; H12 2.44 -0.11 1.92; C13 0.81 -0.94 3.14; H14 0.99 -0.47 4.13; H15 0.15 -0.13 2.68; C16 -0.04 -2.20 3.35; H17 0.39 -2.79 4.18; H18 -1.02 -1.86 3.72; C19 -0.31 -3.16 2.18; H20 -1.37 -3.48 2.21; Rh(s) 1.16 -0.83 -1.39; Rh(s) -0.98 0.91 -1.40; Rh(s) 1.47 1.73 -0.67; Rh(s) -2.37 -0.81 0.02; Rh(s) -0.29 -2.55 0.14; Rh(s) 1.79 -4.30 0.10"}}, "run_times": ["a search for a fragment's poses with the learned potential PET-MAD (92 atoms): 780 s on 16 vCPUs (Intel Xeon).", "a search for a step's saddles with the learned potential PET-MAD (92 atoms): 2,319 s on 16 vCPUs (Intel Xeon).", "rev-vdW-DF2 search for a saddle and its ends in our DFT code, with the learned potential PET-MAD choosing the steps (92 atoms): 3,804 s on 16 vCPUs (Intel Xeon).", "rev-vdW-DF2 relaxation of a slab in our DFT code (72 atoms): 34 s on 16 vCPUs (AMD EPYC).", "rev-vdW-DF2 single point on a slab in our DFT code, with a search for lower electronic states, 3 runs (72 to 92 atoms): 25 to 510 s each on 16 vCPUs (AMD EPYC, Intel Xeon).", "r²SCAN+rVV10 single point on a slab in our DFT code, with a search for lower electronic states, 2 runs (72 to 92 atoms): 122 to 166 s each on 16 vCPUs (AMD EPYC).", "optB88-vdW single point on a slab in our DFT code, with a search for lower electronic states, 2 runs (72 to 92 atoms): 38 to 61 s each on 16 vCPUs (AMD EPYC).", "RPBE single point on a slab in our DFT code, with a search for lower electronic states, 2 runs (72 to 92 atoms): 29 to 50 s each on 16 vCPUs (AMD EPYC).", "searches for saddles and their ends with a learned potential, and not DFT (92 atoms): 24 s on one shared H100.", "rev-vdW-DF2 force constants of an adsorbate by finite differences in our DFT code, 4 runs (92 atoms): 748 to 1,506 s each on 16 vCPUs (AMD EPYC, Intel Xeon)."]}